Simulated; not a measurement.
{"formula": "C8H20N4P2S2", "space_group": "P2_1/c", "property": "effective masses", "method": {"name": "r²SCAN+rVV10 without spin–orbit coupling or phonons, as the bare bands' conductivity masses, averaged over each edge's carriers at 300 K", "program": "The DFT code and BoltzTraP2 26.3.1"}, "notes": ["A carrier's mass is the harmonic mean over directions.", "The distance to the next band is the least at one k-point, among the states within 0.1 eV of the edge.", "Coordinates of k are in the reciprocal axes of the conventional cell.", "The remaining notes are on the crystal's structure and ground state.", "In a crystal of molecules, the gap in r²SCAN+rVV10 was typically 35 to 45% narrower than by G₀W₀ in our tests."], "caution": "Some of these results are doubtful; see the notes after them.", "values": {"electron_mass_mₑ": 6.3, "electron_masses_by_direction_mₑ": {"at 8° from the normal to the ab plane": 3.5, "at 8° from a": 6.1, "along b": 46}, "electron_density_of_states_mass_mₑ": 6.0, "effective_density_of_conduction_states_at_300_K_per_cm3": 3.7e+20, "conduction_bottom_at": "zone-boundary point k = (0.5, 0, 0)", "distance_to_the_next_conduction_band_eV": 0.0, "hole_mass_mₑ": 7.1, "hole_masses_by_direction_mₑ": {"at 4° from the normal to the ab plane": 4.9, "along b": 5.4, "at 4° from a": 29}, "hole_density_of_states_mass_mₑ": 7.1, "effective_density_of_valence_states_at_300_K_per_cm3": 4.8e+20, "valence_top_at": "Γ", "distance_to_the_next_valence_band_eV": 0.0}, "structure": {"cell": {"a": 6.33, "b": 11.765, "c": 10.788, "beta": 115.67}, "sites": [["C", "4e", 0.0953, 0.0103, 0.0678], ["C", "4e", 0.0838, 0.6677, 0.1134], ["C", "4e", 0.1252, 0.1787, 0.7662], ["C", "4e", 0.3313, 0.5415, 0.6084], ["H", "4e", 0.0507, 0.6848, 0.818], ["H", "4e", 0.0645, 0.59, 0.0544], ["H", "4e", 0.138, 0.1027, 0.8267], ["H", "4e", 0.1236, 0.7379, 0.0609], ["H", "4e", 0.2258, 0.6582, 0.2167], ["H", "4e", 0.2529, 0.1748, 0.7234], ["H", "4e", 0.336, 0.5944, 0.527], ["H", "4e", 0.3776, 0.0546, 0.3107], ["H", "4e", 0.3818, 0.5937, 0.7009], ["H", "4e", 0.4633, 0.4743, 0.6323], ["P", "4e", 0.1842, 0.1972, 0.3731], ["N", "4e", 0.0466, 0.0746, 0.1496], ["N", "4e", 0.2156, 0.0895, 0.2794], ["S", "4e", 0.4662, 0.204, 0.5473]], "relaxed_in": "r²SCAN+rVV10", "starting_structure": "a measured one from the Crystallography Open Database"}, "ground_state": {"method": "r²SCAN+rVV10", "program": "dft", "energy_above_hull_meV_per_atom": 147, "magnetic_order": "none"}, "notes_on_the_results": {"notes": ["A check of the slopes at some points suggests that the interpolation makes the holes about 9% too heavy."], "on_the_method": {"known_error": "We have no test on crystals of molecules or on bands as narrow as its electrons' and holes', whose masses depend strongly on the functional, and whose real carriers often hop as small polarons."}}, "run_times": {"this_property": ["r²SCAN+rVV10 single point with band energies, 5 runs (72 atoms, 12 k-points): from 14 s (bands at 30 k-points) to 46 s (bands at 320 k-points) on 16 vCPUs (AMD EPYC), summing to 2.4 min.", "BoltzTraP2, band interpolation and Boltzmann transport (72 atoms, 4 bands, 261 irreducible k-points): 3 s on 4 vCPUs (AMD EPYC).", "Together these used 39 vCPU-minutes."]}}